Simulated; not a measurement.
{"title": "AsH₃(g) + CH₃* → AsH₂* + CH₄(g), at a surface Ga atom on GaAs(111)A-2×2", "sort": "exchange with a surface group", "process": "epitaxy on GaAs from the vapour, or its doping, pretreatment or contamination", "equation": "AsH₃(g) + CH₃* → AsH₂* + CH₄(g)", "surface": "GaAs(111)A-2×2: one Ga vacancy in each 2×2 unit. It is clean but for the reacting site. The site is two bonded surface atoms (Ga and As), of which the first bears CH₃ and the second H. The step takes place at the first of those two atoms. In the equation, * marks a group on the surface.", "molecules": ["arsine"], "series": [{"series": "exchange with a surface group, as the face changes (reaction: AsH₃(g) + CH₃* → AsH₂* + CH₄(g); crystal: GaAs; cover of the other sites: none; other atom's group: H; at a surface Ga atom)", "what_changes": "the face", "here": "(111)A-2×2"}, {"series": "exchange with a surface group, as the reaction changes (crystal: GaAs; face: (111)A-2×2; cover of the other sites: none; other atom's group: H; at a surface Ga atom)", "what_changes": "the reaction", "here": "AsH₃(g) + CH₃* → AsH₂* + CH₄(g)"}, {"series": "exchange with a surface group, as the crystal changes (reaction: AsH₃(g) + CH₃* → AsH₂* + CH₄(g); face: (111)A-2×2; cover of the other sites: none; other atom's group: H)", "what_changes": "the crystal", "here": "GaAs, at a surface Ga atom"}], "method": {"slab": "The slab has 8 atomic layers, and was built at the bulk's r²SCAN+rVV10 lattice constants. Its lowest two layers are held, as is the underside's ending of H on three dangling bonds in four. The top's reconstruction and cover were chosen, and weren't tested against others. For this record DFT relaxed all but the 33 held atoms of the slab's 107 (Ga₄₅As₄₈CH₁₃), in a periodic cell of 13.83 by 13.83 Å at 60° (1.66 nm²) that is 27.5 Å high.", "dft": "Plane-wave PAW DFT in our DFT code, with a cutoff of 510 eV (around which the plane waves fade out), a 2×2 mesh of k-points shifted from Γ by 0.5 and 0.5 of a step, Gaussian smearing of 0.02 eV and a dipole correction. Each gas is one molecule in a box, at the same cutoff. Structures were converged on r²SCAN+rVV10's own forces, to 0.03 eV/Å unless a doubt says otherwise, by our optimiser, in which a learned potential only chooses the next point. Each energy is then a single point with a search for lower electronic states, magnetic ones included. The values in HSE06-D3(BJ), rev-vdW-DF2, RPBE and ωB97M-V are such single points on r²SCAN+rVV10's structures, and not those methods' own minima or saddles. RPBE has no dispersion term, so can put a state that dispersion binds, as it does a large adsorbed molecule, far too high.", "search": "Paths were searched with the potential PET-MAD (PET-MAD-S 1.6, learned from r²SCAN without spin), with D3(BJ) added. From 1 choice of reacting atoms it relaxed 129 poses with the bonds half made, tried to climb from 17 of them to saddles, and drove the bonds from 10 other starts, and found 13 paths, repeats included. 3 of the lowest paths were then tried in DFT. The record gives one that runs downhill from the gas if there is one, and otherwise the lowest, preferring those without side reactions. Each saddle has a negative curvature in DFT, and was followed down on both sides. A lower path, or another reaction altogether, may exist. Any barrier between the gas and the path's start wasn't searched for in DFT.", "zero_point_terms": "They are harmonic, from the vibrations of 13 atoms at and around the reacting bonds, with all the others held. Each is for r²SCAN+rVV10's own states, and needn't suit a method whose value is between others.", "warnings": "The optimiser's points go through the program's interface for dynamics, which can warn of a trajectory's energy whenever the search jumps to an unrelated structure. A real change of electronic state at a given structure shows against its single point, and is then listed as a doubt."}, "known_errors": ["This sort of step hasn't been checked against measurements. Where 17 of our saddles' energies from the gas were set against experiments, mostly for small molecules on silicon and metals, r²SCAN+rVV10 was off by 0.38 eV on average (70% of their mean size), and too low in 16. On the same structures the error was 0.30 eV (55%) in rev-vdW-DF2, 0.28 eV (51%) in RPBE.", "In 94 random steps of this kind, a second search with two to four times the tries found a path more than 0.1 eV lower, or one with no barrier, in 6, where barriers averaged 1.0 eV. Six slower ones hadn't ended, and neither search can find a mechanism that wasn't among its routes.", "On our structures, mostly of non-metals, VASP's single points repeated 133 of r²SCAN+rVV10's barriers to 0.008 eV on average (1% of their mean size), and 159 reaction energies to 0.012 eV (1%). A finer k-mesh moved such values by under 0.01 eV on average (under 1%), and by 0.17 eV at most.", "Energies are electronic ones, extrapolated to no smearing, with no zero-point, thermal or entropy terms and no spin–orbit coupling. They hold for this slab and coverage, and the slab's size wasn't varied for this case."], "reacting_bonds": {"site_and_mechanism": "the molecule's H atom bonds to the surface group's C atom, and the rest of the molecule stays on the surface", "bonds_to_form": ["H109–C104"], "bonds_to_break": ["As108–H109", "Ga4–C104"], "pairs_that_the_search_drew_together": ["As108–Ga4"]}, "outcome": "One saddle was found on the path.", "values": [{"quantity": "barrier", "definition": "The energy of the saddle less that of the path's start.", "eV": {"r²SCAN+rVV10": 0.99, "HSE06-D3(BJ)": 1.02, "rev-vdW-DF2": 1.0, "RPBE": 1.11, "ωB97M-V": 1.25}, "agreement": "The slab's 4 methods with dispersion span 0.26 eV, or 26% of r²SCAN+rVV10's value.", "zero_point_term_to_add_eV": {"r²SCAN+rVV10": -0.07}}, {"quantity": "saddle's energy from the gas", "definition": "The energy of the saddle less that of the reactants apart. It's negative where the saddle lies below the gas's level.", "eV": {"r²SCAN+rVV10": 0.49, "HSE06-D3(BJ)": 0.36, "rev-vdW-DF2": 0.61, "RPBE": 1.11, "ωB97M-V": 0.74}, "agreement": "The slab's 4 methods with dispersion agree on the sign, and span 0.38 eV, or 78% of r²SCAN+rVV10's value. RPBE, without dispersion, has the same sign as r²SCAN+rVV10.", "zero_point_term_to_add_eV": {"r²SCAN+rVV10": -0.02}}, {"quantity": "reverse barrier", "definition": "The energy of the saddle less that of the path's end.", "eV": {"r²SCAN+rVV10": 1.59, "HSE06-D3(BJ)": 1.62, "rev-vdW-DF2": 1.67, "RPBE": 1.9, "ωB97M-V": 1.84}, "agreement": "The slab's 4 methods with dispersion span 0.25 eV, or 16% of r²SCAN+rVV10's value.", "zero_point_term_to_add_eV": {"r²SCAN+rVV10": -0.12}}, {"quantity": "adsorption energy", "definition": "The energy of the path's start less that of the reactants apart. It's negative where the gas binds, before it reacts. Only places near the reacting sites were searched.", "eV": {"r²SCAN+rVV10": -0.51, "HSE06-D3(BJ)": -0.66, "rev-vdW-DF2": -0.38, "RPBE": 0.0, "ωB97M-V": -0.5}, "agreement": "The slab's 4 methods with dispersion agree on the sign, and span 0.28 eV, or 55% of r²SCAN+rVV10's value.", "zero_point_term_to_add_eV": {"r²SCAN+rVV10": 0.05}}, {"quantity": "reaction energy", "definition": "The energy of the products apart less that of the reactants apart. It's negative where the step releases energy. The surface after was relaxed from this path's end, and may not be in its lowest form.", "eV": {"r²SCAN+rVV10": -0.94, "HSE06-D3(BJ)": -1.05, "rev-vdW-DF2": -0.92, "RPBE": -0.89, "ωB97M-V": -0.9}, "agreement": "The slab's 4 methods with dispersion agree on the sign, and span 0.15 eV, or 16% of r²SCAN+rVV10's value. RPBE, without dispersion, has the same sign as r²SCAN+rVV10.", "zero_point_term_to_add_eV": {"r²SCAN+rVV10": 0.07}}, {"quantity": "reaction energy before anything leaves", "definition": "The energy of the path's end less that of the reactants apart.", "eV": {"r²SCAN+rVV10": -1.11, "HSE06-D3(BJ)": -1.25, "rev-vdW-DF2": -1.05, "RPBE": -0.79, "ωB97M-V": -1.1}, "agreement": "The slab's 4 methods with dispersion agree on the sign, and span 0.20 eV, or 18% of r²SCAN+rVV10's value. RPBE, without dispersion, has the same sign as r²SCAN+rVV10.", "zero_point_term_to_add_eV": {"r²SCAN+rVV10": 0.1}}, {"quantity": "desorption energy of what leaves", "definition": "The energy of the products apart less that of the path's end. It includes the surface's relaxation afterwards, and no barrier to it was searched for.", "eV": {"r²SCAN+rVV10": 0.17, "HSE06-D3(BJ)": 0.21, "rev-vdW-DF2": 0.13, "RPBE": -0.1, "ωB97M-V": 0.2}, "agreement": "The slab's 4 methods with dispersion agree on the sign, and span 0.08 eV, or 47% of r²SCAN+rVV10's value. RPBE, without dispersion, has the opposite sign to r²SCAN+rVV10.", "zero_point_term_to_add_eV": {"r²SCAN+rVV10": -0.03}}], "rate_constants": {"about": "log₁₀ of rates in s⁻¹ over one saddle at one site, by harmonic transition-state theory. Each takes its method's energies, and r²SCAN+rVV10's quantum vibrations of the atoms that the zero-point terms cover, with those under 50 cm⁻¹ raised to that. The spread is that of the methods with dispersion. It isn't the whole error, since tunnelling, other paths, anharmonic motion and the other atoms' entropy are left out. None is given where a barrier is too low for the theory, or from a molecule that the method binds by under 3kT. They haven't been checked against measurements, and aren't rates of growth or etching.", "tables": [{"of": "From the gas over the saddle. It's for a free site and an ideal gas at 1 Torr, and holds while adsorbed molecules mostly desorb again. None is given where they would mostly fill the site.", "rates": [{"celsius": 400, "log10_per_second": {"r²SCAN+rVV10": -1.9, "HSE06-D3(BJ)": -1.0, "rev-vdW-DF2": -2.8, "RPBE": -6.5, "ωB97M-V": -3.8}, "spread_in_decades": 2.8}, {"celsius": 550, "log10_per_second": {"r²SCAN+rVV10": -1.1, "HSE06-D3(BJ)": -0.4, "rev-vdW-DF2": -1.9, "RPBE": -4.9, "ωB97M-V": -2.7}, "spread_in_decades": 2.3}, {"celsius": 700, "log10_per_second": {"r²SCAN+rVV10": -0.6, "HSE06-D3(BJ)": 0.1, "rev-vdW-DF2": -1.2, "RPBE": -3.8, "ωB97M-V": -1.9}, "spread_in_decades": 2.0}]}, {"of": "From the path's start over the saddle. The molecule can desorb instead, so this doesn't rank gases by how readily they react.", "rates": [{"celsius": 400, "log10_per_second": {"r²SCAN+rVV10": 4.7, "HSE06-D3(BJ)": 4.5, "rev-vdW-DF2": 4.7, "RPBE": null, "ωB97M-V": 2.8}, "spread_in_decades": 1.9}, {"celsius": 550, "log10_per_second": {"r²SCAN+rVV10": 6.0, "HSE06-D3(BJ)": 5.8, "rev-vdW-DF2": 6.0, "RPBE": null, "ωB97M-V": 4.5}, "spread_in_decades": 1.5}, {"celsius": 700, "log10_per_second": {"r²SCAN+rVV10": 6.9, "HSE06-D3(BJ)": 6.7, "rev-vdW-DF2": 6.9, "RPBE": null, "ωB97M-V": 5.6}, "spread_in_decades": 1.3}]}]}, "states": {"about": "All of these are r²SCAN+rVV10's, unless a key names another method. An atom's number is its place in the cell, and a bonded neighbour is any atom within about 1.3 times the sum of the covalent radii, which at a saddle can be a mere contact. Energies count from the surface before the step, with any arriving gas far away. An imaginary wavenumber is from DFT's curvature along a direction that the optimiser's model gave, so its size is a lower limit. Stiff vibrations are the harmonic ones above 1300 cm⁻¹, of the atoms around the reacting bonds alone. A slab's gap and edges are those of the whole thin slab at its k-points, surface states and underside included, so they aren't the material's own. Those points omit Γ, so they can overstate even the slab's gap, and serve only to compare states. Where a molecule has no bound empty level, its LUMO is a state of its box. The dipole is the whole cell's, and is positive where its positive end is on top.", "in_order": [{"state": "the surface before the step", "is": "a minimum", "lengths_Å": {"Ga4–C104": 1.97}, "stiff_vibrations_per_cm": [1447, 1449, 2144, 3019, 3108, 3112], "bonded_neighbours_Å": {"Ga4": "C104 1.97, As17 2.45, As13 2.50, As14 2.51", "C104": "H106 1.09, H105 1.09, H107 1.09, Ga4 1.97"}, "bader_charges_e": {"Ga4": 0.94, "C104": -0.38}, "gap_eV": {"r²SCAN+rVV10": 1.32, "HSE06-D3(BJ)": 1.69}, "band_edges_from_the_vacuum_eV": {"r²SCAN+rVV10": {"highest_filled": -4.56, "lowest_empty": -3.23}, "HSE06-D3(BJ)": {"highest_filled": -4.69, "lowest_empty": -3.0}}, "dipole_e_Å": 0.02}, {"state": "the arriving gas", "is": "a molecule of AsH₃", "lengths_Å": {"As108–H109": 1.52}, "stiff_vibrations_per_cm": [2189, 2204, 2204], "bonded_neighbours_Å": {"As108": "H111 1.52, H110 1.52, H109 1.52", "H109": "As108 1.52"}, "bader_charges_e": {"As108": 0.75, "H109": -0.25}, "homo_lumo_gap_eV": {"r²SCAN+rVV10": 6.79, "HSE06-D3(BJ)": 6.85}}, {"state": "the path's start", "is": "a minimum", "energy_eV": -0.51, "lengths_Å": {"H109–C104": 3.43, "As108–H109": 1.51, "Ga4–C104": 1.98, "As108–Ga4": 4.69}, "bonded_neighbours_Å": {"Ga4": "C104 1.98, As17 2.44, As13 2.48, As14 2.51", "C104": "H106 1.09, H107 1.09, H105 1.09, Ga4 1.98", "As108": "H110 1.51, H111 1.51, H109 1.51, Ga3 2.66", "H109": "As108 1.51"}, "bader_charges_e": {"Ga4": 0.93, "C104": -0.38, "As108": 0.75, "H109": -0.21, "sum over the atoms from the gas": 0.12}, "gap_eV": {"r²SCAN+rVV10": 1.33, "HSE06-D3(BJ)": 1.69}, "dipole_e_Å": 0.44, "other_bonds_since_the_reactants": "Ga3–As108 formed"}, {"state": "the saddle", "is": "a saddle", "energy_eV": 0.49, "lengths_Å": {"H109–C104": 1.46, "As108–H109": 1.8, "Ga4–C104": 2.18, "As108–Ga4": 3.71}, "angles_deg": {"As108–H109–C104": 163, "Ga4–C104–H109": 75}, "imaginary_wavenumber_per_cm": 1129, "bonded_neighbours_Å": {"Ga4": "C104 2.18, As17 2.42, As13 2.45, As14 2.50", "C104": "H107 1.09, H105 1.09, H106 1.10, Ga4 2.18", "As108": "H111 1.51, H110 1.51, H109 1.80, Ga3 2.49", "H109": "As108 1.80"}, "bader_charges_e": {"Ga4": 0.87, "C104": -0.43, "As108": 0.29, "H109": 0.17}, "gap_eV": {"r²SCAN+rVV10": 1.35, "HSE06-D3(BJ)": 1.71}, "dipole_e_Å": 0.32, "other_bonds_since_the_reactants": "Ga3–As108 formed"}, {"state": "the path's end", "is": "a minimum", "energy_eV": -1.11, "lengths_Å": {"H109–C104": 1.09, "As108–H109": 3.26, "Ga4–C104": 3.28, "As108–Ga4": 5.03}, "bonded_neighbours_Å": {"Ga4": "As17 2.38, As13 2.40, As14 2.43", "C104": "H105 1.09, H107 1.09, H106 1.09, H109 1.09", "As108": "H110 1.52, H111 1.52, Ga3 2.44", "H109": "C104 1.09"}, "bader_charges_e": {"Ga4": 0.7, "C104": -0.01, "As108": 0.25, "H109": -0.01}, "gap_eV": {"r²SCAN+rVV10": 1.31, "HSE06-D3(BJ)": 1.68}, "dipole_e_Å": -0.11, "other_bonds_since_the_reactants": "Ga3–As108 formed"}, {"state": "the surface after the step", "is": "a minimum", "lengths_Å": {"As108–Ga4": 5.0}, "stiff_vibrations_per_cm": [2149, 2155, 2166], "bonded_neighbours_Å": {"Ga4": "As17 2.38, As13 2.40, As14 2.43", "As108": "H110 1.52, H111 1.52, Ga3 2.44"}, "bader_charges_e": {"Ga4": 0.68, "As108": 0.25}, "gap_eV": {"r²SCAN+rVV10": 1.3, "HSE06-D3(BJ)": 1.66}, "band_edges_from_the_vacuum_eV": {"r²SCAN+rVV10": {"highest_filled": -4.8, "lowest_empty": -3.5}, "HSE06-D3(BJ)": {"highest_filled": -4.94, "lowest_empty": -3.28}}, "dipole_e_Å": -0.19, "other_bonds_since_the_reactants": "Ga3–As108 formed"}, {"state": "the leaving gas", "is": "a molecule of CH₄", "lengths_Å": {"H109–C104": 1.09}, "bonded_neighbours_Å": {"C104": "H106 1.09, H107 1.09, H105 1.09, H109 1.09", "H109": "C104 1.09"}, "bader_charges_e": {"C104": 0.02, "H109": -0.01}, "homo_lumo_gap_eV": {"r²SCAN+rVV10": 9.73, "HSE06-D3(BJ)": 10.18}}]}, "structures": {"about": "Positions in Å of the reacting groups and the atoms that hold them, with the vacuum along +z. The slab is periodic in its plane, so two bonded atoms may be printed a cell apart. The minima and saddles are r²SCAN+rVV10's.", "the path's start": "Ga3 12.77 2.11 17.66; Ga4 9.24 4.14 18.17; As13 10.39 2.16 17.22; As14 6.90 4.00 17.29; As17 10.22 6.25 17.43; C104 9.17 3.92 20.14; H105 10.14 4.17 20.58; H106 8.43 4.60 20.56; H107 8.90 2.90 20.41; As108 12.71 1.79 20.30; H109 12.21 2.82 21.28; H110 14.02 1.51 20.98; H111 11.96 0.61 20.87", "the saddle": "Ga3 12.78 2.10 17.87; Ga4 9.30 4.11 17.99; As13 10.43 2.12 17.14; As14 6.90 3.99 17.29; As17 10.26 6.27 17.44; C104 9.06 4.13 20.15; H105 9.63 4.72 20.88; H106 8.24 4.80 19.87; H107 8.59 3.27 20.64; As108 11.81 2.44 20.13; H109 10.33 3.45 19.92; H110 12.67 2.81 21.32; H111 11.27 1.14 20.67", "the path's end": "Ga3 12.80 2.08 18.16; Ga4 9.26 4.15 17.50; As13 10.49 2.10 17.24; As14 6.84 3.99 17.29; As17 10.25 6.32 17.41; C104 8.93 4.06 20.76; H105 9.11 4.14 21.83; H106 8.61 5.03 20.38; H107 8.16 3.32 20.57; As108 12.56 1.95 20.59; H109 9.87 3.76 20.28; H110 14.01 1.51 20.75; H111 12.08 0.51 20.51"}, "run_times": ["relaxations with the learned potential PET-MAD and D3(BJ) (107 atoms): 23 s on 8 vCPUs (AMD EPYC).", "search for the step's paths with the learned potential PET-MAD and D3(BJ) (111 atoms): 2,475 s on 16 vCPUs (AMD EPYC).", "r²SCAN+rVV10 relaxation in our DFT code, with the learned potential PET-MAD choosing the steps, 5 runs (106 to 111 atoms): 211 to 352 s each on 16 vCPUs (AMD EPYC, Intel Xeon).", "r²SCAN+rVV10 single point in our DFT code, with a search for lower electronic states, 8 runs (106 to 111 atoms): 215 to 828 s each on 16 vCPUs (AMD EPYC, Intel Xeon).", "r²SCAN+rVV10 relaxation of a molecule in our DFT code, with the learned potential PET-MAD choosing the steps, 2 runs (4 to 5 atoms): 14 to 51 s each on 8 vCPUs (AMD EPYC, Intel Xeon).", "r²SCAN+rVV10 single point of a molecule in our DFT code, with a search for lower electronic states, 2 runs (4 to 5 atoms): 15 to 46 s each on 8 vCPUs (AMD EPYC, Intel Xeon).", "r²SCAN+rVV10 search for saddles and their ends in our DFT code, with the learned potential PET-MAD choosing the steps (111 atoms): 3,605 s on 16 vCPUs (Intel Xeon).", "rev-vdW-DF2 single point of a molecule in our DFT code, with a search for lower electronic states, 2 runs (4 to 5 atoms): 11 to 40 s each on 8 vCPUs (AMD EPYC, Intel Xeon).", "RPBE single point of a molecule in our DFT code, with a search for lower electronic states, 2 runs (4 to 5 atoms): 7 to 34 s each on 8 vCPUs (AMD EPYC, Intel Xeon).", "HSE06-D3(BJ) single point of a molecule in our DFT code, with a search for lower electronic states, 2 runs (4 to 5 atoms): 12 to 72 s each on 8 vCPUs (AMD EPYC, Intel Xeon).", "ωB97M-V single point of a molecule in our DFT code, with a search for lower electronic states, 2 runs (4 to 5 atoms): 36 to 100 s each on 8 vCPUs (AMD EPYC, Intel Xeon).", "rev-vdW-DF2 single point in our DFT code, with a search for lower electronic states (107 atoms): 221 s on 16 vCPUs (Intel Xeon).", "RPBE single point in our DFT code, with a search for lower electronic states (107 atoms): 296 s on 16 vCPUs (Intel Xeon).", "HSE06-D3(BJ) single point in our DFT code, with a search for lower electronic states (107 atoms): 850 s on 32 vCPUs (Intel Xeon).", "ωB97M-V single point in our DFT code, with a search for lower electronic states (107 atoms): 11,695 s on 32 vCPUs (Intel Xeon).", "rev-vdW-DF2 single points on 4 structures in our DFT code, with a search for lower electronic states (111 atoms): 2,493 s on 16 vCPUs (Intel Xeon).", "RPBE single points on 4 structures in our DFT code, with a search for lower electronic states (111 atoms): 1,372 s on 16 vCPUs (Intel Xeon).", "HSE06-D3(BJ) single points on 4 structures in our DFT code, with a search for lower electronic states (111 atoms): 2,999 s on 32 vCPUs (AMD EPYC).", "ωB97M-V single points on 4 structures in our DFT code, with a search for lower electronic states (111 atoms): 22,371 s on 32 vCPUs (Intel Xeon).", "r²SCAN+rVV10 force constants by finite differences in our DFT code, 5 runs (106 to 111 atoms): 1,997 to 7,250 s each on 16 vCPUs (AMD EPYC, Intel Xeon).", "r²SCAN+rVV10 force constants by finite differences in our DFT code, 2 runs (4 to 5 atoms): 38 to 293 s each on 8 vCPUs (AMD EPYC, Intel Xeon)."]}